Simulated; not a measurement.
{"material": "amorphous Si₁₅Sb₉Te₇₆", "nominal_atomic_percent": {"Sb": 9.0, "Si": 15.0, "Te": 76.0}, "how_its_cells_were_made": "A learned potential (a NEP) cooled 6 melts of about 100 atoms (starting temperature 1200 K) at 0.7 K/ps, under 0.3 GPa, and another, PET-MAD, annealed them. VASP, in r²SCAN+rVV10 without spin, then relaxed each glass's atoms and volume at 0 K. The melts were cooled under a load, which was chosen to bring six trial glasses near their measured densities. So fast a quench leaves more disorder than a real glass has, and the composition may really crystallise or unmix.", "cell": "Number 4 of 6. One cell's values scatter about the glass's.", "atoms_in_the_cell": {"Sb": 10, "Si": 15, "Te": 77}, "structure": {"method": "A learned potential's quench, last relaxed in r²SCAN+rVV10 by our DFT code.", "cubic_cell_side_angstrom": 15.461, "positions_angstrom": {"Sb": [[10.85, 0.3, 4.98], [5.05, 5.55, 12.95], [5.88, 1.7, 11.04], [1.23, 14.86, 14.69], [9.88, 6.41, 2.17], [13.75, 0.56, 12.03], [2.51, 4.76, 8.58], [14.52, 8.76, 2.86], [8.46, 3.41, 7.26], [5.7, 12.65, 13.88]], "Si": [[2.71, 12.4, 7.32], [6.98, 8.37, 15.32], [6.26, 6.46, 1.06], [10.89, 9.87, 8.42], [1.43, 3.57, 5.53], [12.55, 7.4, 6.32], [10.77, 7.21, 10.95], [4.65, 0.59, 14.47], [6.4, 0.43, 5.13], [11.66, 4.72, 13.81], [0.25, 6.98, 15.24], [12.99, 9.52, 9.41], [12.38, 13.14, 9.78], [1.94, 10.24, 6.72], [4.6, 12.93, 6.04]], "Te": [[8.43, 14.77, 11.15], [12.53, 8.82, 11.77], [8.21, 14.68, 1.69], [13.69, 13.06, 3.18], [8.04, 4.72, 0.89], [14.29, 7.72, 8.16], [10.97, 15.02, 1.95], [6.51, 2.24, 13.81], [1.16, 8.26, 13.24], [13.88, 4.97, 12.58], [0.97, 14.21, 7.14], [3.35, 2.97, 11.02], [11.66, 5.17, 9.74], [1.57, 14.5, 2.06], [11.16, 9.47, 5.92], [10.09, 0.52, 8.01], [9.75, 6.22, 13.05], [5.31, 11.31, 4.24], [7.14, 12.12, 11.12], [15.05, 10.15, 5.73], [5.4, 7.14, 3.33], [14.81, 2.47, 6.59], [11.26, 2.33, 1.59], [6.46, 2.4, 3.61], [13.37, 6.46, 4.15], [5.87, 10.41, 0.83], [3.33, 2.59, 6.97], [9.29, 10.93, 12.4], [8.27, 14.98, 13.95], [9.08, 8.41, 9.48], [10.81, 2.33, 13.86], [2.44, 6.09, 11.98], [14.89, 10.68, 15.11], [13.46, 8.21, 0.09], [6.14, 5.12, 6.54], [15.22, 3.77, 8.97], [4.64, 9.79, 9.13], [2.55, 1.89, 14.84], [3.43, 9.51, 15.29], [1.73, 5.98, 5.94], [15.2, 0.91, 3.08], [0.58, 14.47, 11.35], [7.8, 3.93, 10.43], [6.95, 1.05, 7.58], [4.31, 14.71, 12.36], [1.36, 7.22, 2.04], [11.1, 5.47, 7.07], [0.8, 11.83, 3.75], [9.91, 2.1, 11.07], [11.81, 11.14, 2.4], [15.39, 4.52, 14.86], [7.84, 13.81, 4.72], [14.36, 11.61, 9.34], [12.27, 11.83, 15.15], [12.11, 13.68, 12.24], [14.19, 0.68, 14.83], [5.03, 14.35, 0.83], [9.06, 12.33, 14.82], [5.63, 6.12, 9.02], [6.49, 8.08, 12.87], [9.34, 8.77, 0.7], [4.02, 15.18, 4.98], [12.22, 5.35, 0.81], [2.15, 8.68, 8.7], [10.27, 12.28, 8.67], [1.9, 0.34, 9.26], [1.39, 3.12, 3.07], [12.49, 2.66, 4.22], [6.72, 13.07, 7.38], [12.86, 15.36, 8.62], [3.58, 12.31, 9.69], [3.22, 11.4, 13.26], [3.08, 9.65, 4.53], [4.15, 5.45, 0.16], [7.53, 7.12, 5.05], [9.06, 3.03, 4.42], [13.0, 13.97, 5.81]]}}, "density": {"method": "The volume that VASP's r²SCAN+rVV10 gave after the learned potential's quench.", "known_error": "It was about 4% under the measured density in 32 chalcogenide glasses and films.", "g_per_cm3": 5.15}, "thermal_conductivity": {"method": "Calculated by the harmonic theory of Allen and Feldman, in r²SCAN+rVV10 without spin, by our plane-wave PAW DFT code. That relaxed the cell's atoms again at its volume, to 0.003 eV/Å, and found its force constants by perturbation theory, at 300 eV and Γ. They were interpolated to 4×4×4 wavevectors. The long-ranged forces of the Born charges are left out in this cell, and the levels there are smeared by 0.05 eV. A mode's diffusivity sums its couplings to the others by the heat flux, and we gave that sum's delta function a Gaussian's standard deviation of 0.28 meV, which is four spacings of the lower half of the modes. The modes have Bose–Einstein statistics, and the structure is frozen at every temperature. Anharmonicity, the long free paths of sound waves, any electrons' heat and a film's interfaces are left out.", "known_error": "It usually reads low, and it failed its check on changes. For about 35 chalcogenide glasses and films at room temperature, it gave a median of about 0.75 of the measured value, and 0.6 to 1.15 for eight in ten. Most bulk selenides read about 0.7, as did Ge₂Sb₂Te₅, the best-measured film, while one laboratory's films and two Te-rich glasses mostly read high. It followed the changes among bulk Ge–Ga–Se glasses, but among like tellurides it did worse than assuming none. Other temperatures are unchecked, and many such glasses soften or crystallise below 600 K.", "cautions": ["Some of these results are doubtful; see the notes after them."], "at_300_k_w_per_m_k": 0.115, "along_x_y_and_z_at_300_k_w_per_m_k": [0.11, 0.106, 0.128], "by_temperature_w_per_m_k": {"100 K": 0.109, "150 K": 0.112, "200 K": 0.114, "250 K": 0.114, "300 K": 0.115, "400 K": 0.115, "500 K": 0.115, "600 K": 0.115}, "notes_on_the_results": {"cautions": ["In this cell, some interpolated modes away from Γ are imaginary, and are left out.", "Its response to a field was very uneven, or off by over 10% by the program's estimate, so it was run again without the field."]}}, "run_times": ["r²SCAN+rVV10 relaxation, perturbation theory with a field and Allen–Feldman sums in our DFT code (102 atoms): 3,341 s on 16 vCPUs (AMD EPYC).", "r²SCAN+rVV10 relaxation, perturbation theory and Allen–Feldman sums in our DFT code (102 atoms): 2,996 s on 16 vCPUs (AMD EPYC)."]}